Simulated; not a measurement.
{"formula": "Ra3PuSe7", "space_group": "Imm2", "property": "band gap", "method": {"name": "HSE06, without phonons or spin–orbit coupling", "program": "dft", "known_error": "We have no test on such magnets, and in our tests on four magnetic dioxides of actinides HSE06 missed the measured gap by 0.3 eV on average."}, "notes": ["Whether the gap is direct is judged in the zone of the magnetic cell, which is twice as large as the crystal's primitive cell and folds its bands.", "Spin–orbit coupling, which is left out, splits a partly filled f shell, and may change this gap markedly.", "The remaining notes are on the crystal's structure and ground state.", "Nearly all the compounds of Ra from which the hull is built are copies of like elements' compounds, so a missing competing phase is likelier than usual.", "A partly filled 5f shell has several states in r²SCAN, and a calculation can end in one that is up to 0.1 eV per atom above the lowest, with another gap and another ranking of the magnetic orders.", "r²SCAN puts the filled 5f levels of plutonium too high and the empty ones too low, so the real gap may be much wider than r²SCAN's.", "r²SCAN+rVV10 can choose the wrong magnetic order, or give one to a crystal that really has none."], "caution": "The crystal's structure or ground state is in some doubt; see the notes after the results.", "structure": {"cell": {"a": 5.853, "b": 12.646, "c": 9.622}, "sites": [["Ra", "2a", 0, 0, 0], ["Ra", "4d", 0, 0.2582, 0.2929], ["Pu", "2b", 0, 0.5, 0.9131], ["Se", "2a", 0, 0, 0.3626], ["Se", "4c", 0.2969, 0, 0.6928], ["Se", "4d", 0, 0.2718, 0.948], ["Se", "4d", 0, 0.4058, 0.6264]], "relaxed_in": "r²SCAN+rVV10", "starting_structure": "a guess, made by putting other elements into another crystal's structure, with its cell estimated from like compounds, by learned potentials and a fit to DFT's volumes"}, "values": {"band_gap_eV": 1.26, "gap_type": "indirect", "least_direct_gap_eV": 1.4, "band_gap_with_spin_orbit_eV": null}, "ground_state": {"method": "r²SCAN+rVV10", "program": "dft", "energy_above_hull_meV_per_atom": 23, "band_gap_eV": 0.7, "band_gap_with_spin_orbit_eV": 0.68, "magnetic_order": "antiferromagnetic"}, "notes_on_the_results": {"notes": ["HSE06 with spin–orbit coupling isn't set up here for magnets. The change that the coupling makes in r²SCAN+rVV10 would leave a gap of 1.24 eV, but what it does to this partly filled shell there needn't hold in HSE06.", "The remaining notes are on the crystal's structure and ground state.", "The ground state's moments on plutonium are the spins alone, without the orbital moments that spin–orbit coupling brings. The real moments on plutonium, and their order, may be quite different, or they may vanish.", "In its magnetic order, a distortion strains the crystal by up to 0.6% and shifts atoms by up to 0.07 Å, which is averaged out in the structure that is given.", "The ground state's band edges weren't searched for again with spin–orbit coupling, so its gap with that may be too wide."]}, "run_times": {"this_property": ["HSE06 single point with band energies (22 atoms, 9 k-points, bands at 3 k-points, spin-polarised): 28 min on 32 vCPUs (Intel Xeon).", "PBEsol+U single point (22 atoms, 9 k-points, spin-polarised): 2.4 min on 4 vCPUs (Intel Xeon).", "PBEsol+U search for the lowest filling of the orbitals, with its SCF unconverged (22 atoms, 9 k-points, spin-polarised, light settings): 3.9 min on 4 vCPUs (Intel Xeon).", "HSE06 single point with band energies, with its SCF unconverged, 2 runs (22 atoms, 9 k-points, bands at 3 k-points, spin-polarised): 3.9 to 5.1 min each on 32 vCPUs (Intel Xeon).", "Together these used 20 vCPU-hours."]}}